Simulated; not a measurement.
{"subject": "Diffusion of one Cu adatom on 4H-SiC(0001), with one H on each top Si atom", "series": ["Adatoms on 4H-SiC(0001), with one H on each top Si atom, in which the adatom changes"], "substrate": "The cell has C₄₈H₂₄Si₄₈ and one adatom, in 10.65 × 10.65 Å at 120°, and is 26.3 Å high. The slab was cut from the bulk crystal, with 4 bilayers and an H-capped back. The lowest bilayer and its H are held. Its lattice constants are r²SCAN+rVV10's. It ends on a hexagonally stacked bilayer, which is one of this polytype's two sorts of terrace. The clean slab was relaxed in each semilocal method, also from one random shake, which found nothing lower by over 0.02 eV.", "method": {"r²SCAN+rVV10": "Plane-wave PAW in the DFT code, with a cutoff of 510 eV (the middle of a smooth one), 2 × 2 k-points centred on Γ, Gaussian smearing of 0.01 eV extrapolated to zero, and a dipole correction. Spin is collinear, with a free moment. Each site and saddle is converged to 0.03 eV/Å on DFT's own forces, and each saddle's DFT curvature along its path is negative or nearly zero, unless a doubt says otherwise. Forces had an SCF tolerance of 1e-6 eV an atom, which is looser than the default. Each energy had the default, and the program's search for lower electronic states.", "rev-vdW-DF2": "Converged in the same way in the same cell, with a cutoff of 510 eV. Its points began at r²SCAN+rVV10's, and it had no search of its own for other sites or paths.", "PBEsol": "Converged in the same way in the same cell, with a cutoff of 510 eV. r²SCAN+rVV10's points didn't give its barriers, so it had a search of its own, from those paths.", "HSE06+D3(BJ)": "Single points on r²SCAN+rVV10's structures, at 510 eV, with the search for lower electronic states. D3 has its published weights, under which its coefficients can jump along a path, so the barriers are HSE06's without it. Only each route's highest saddle was repeated.", "search": "The learned potential PET-MAD-S v1.6.0, corrected to this case's 32 r²SCAN+rVV10 points, proposed the structures. From 6 unlike places it found 2 sites and traced 1 path between sites. Exchange with the surface's atoms isn't covered. Every energy here is DFT's, but which sites a saddle joins, and the stability of each point in other directions, rest on that corrected potential. Two uncorrected potentials also relaxed starts on and between the surface's caps. DFT tried 4 proposals of theirs, which gave no site under the lowest until then. Routes that stop at a minimum beneath the surface weren't sought.", "left_out": "The energies have no zero-point or thermal part, and no spin–orbit coupling. The cell is neutral, and the surface has no defects but those named."}, "known_errors": ["Against 87 measured barriers on flat faces, mostly of metals, r²SCAN+rVV10's median error is 26% (0.08 eV), more often too high than too low, which misses our mark of 20%. Between cases that share an adatom or a substrate and differ by over 0.1 eV, it has the right order in 169 of 186 pairs, with a mean error of 47% of the mean difference. The measurements have errors too, and those of different laboratories sometimes differ severalfold. Only 9 of them aren't on metals (Ge(001), Si(001), TiO2(110), graphene), and there the median error is 31% (0.09 eV), or 26% in PBEsol.", "Against 26 measured adsorption energies of metal atoms, nearly all on metals, r²SCAN+rVV10's median error is 26% (0.53 eV; always guessing the measured median gives 15%), and it binds too strongly in 21. That misses our mark of 10%.", "A harder search from other starts, begun on another potential, was made for 19 random cases of this sort (4 slower ones, on the less symmetric faces above all, had not ended, and may do worse). It changed 1 of 18 barriers by over 0.03 eV (+0.12 eV), and 3 more had a value in only one of the searches. Rearranged structures are only met by chance, and it met one over 0.1 eV below the usual search's lowest in 4 of those cases. In one its lowest site was 0.1 eV (3%) lower.", "Thicker or wider slabs of this sort weren't tried with an adatom."], "meanings": "An adsorption energy is from the clean slab and the free atom, and is negative where the atom binds. A barrier for hopping is the highest saddle on the lowest route that was found from the adatom's lowest site to a copy of it, less that site's energy. A structure counts as rearranged, and not as a site, if an atom of the slab has left its place, or if the adatom lies over 2 Å below where it would touch the slab from above (by covalent radii). Hydrogen isn't counted in that height, and at a site the hydrogens may have turned, and one may have left its atom, by up to 4.2 Å.", "doubts": ["Some of these results are doubtful; see the notes after them."], "energies_eV": {"barrier for hopping, in the easiest direction": {"r²SCAN+rVV10": 0.052, "rev-vdW-DF2": 0.037, "PBEsol": 0.321, "HSE06": 0.018}, "adsorption energy at the search's lowest site": {"r²SCAN+rVV10": -0.744, "rev-vdW-DF2": -0.505, "PBEsol": -1.191, "HSE06+D3(BJ)": -0.46}, "adsorption energy in a structure with a surface bond to H opened": {"r²SCAN+rVV10": -0.824, "rev-vdW-DF2": -0.587, "PBEsol": -0.976}}, "agreement_between_methods": ["The barrier for hopping spans 0.303 eV among these 4 methods, or 283% of their mean size.", "The adsorption energy spans 0.731 eV among these 4 methods, or 101% of their mean size.", "The adsorption energy in a structure with a surface bond to H opened spans 0.389 eV among these 3 methods, or 49% of their mean size.", "They agree on the sign of each energy that more than one of them gives."], "rates_per_second": {"about": "At 25, 100, 250 and 400 °C, for crossing one copy of that saddle from the site that its barrier counts from, by transition-state theory with no tunnelling or recrossing. Every method takes r²SCAN+rVV10's prefactors, which treat the adatom alone, on a held slab, as a quantum harmonic oscillator. The prefactors haven't been checked against measurements, and an error of 0.1 eV in a barrier changes a rate 49-fold at 25 °C and 5.6-fold at 400 °C.", "hopping, in the easiest direction": {"prefactor": "1.4e12, 1.4e12, 1.4e12, 1.4e12 (from vibrations of 2.0, 2.0 and 2.5 THz at the site, and 2.4 and 3.1 THz across the saddle)", "note": "The barrier is under 3 kT from 25 °C in r²SCAN+rVV10, rev-vdW-DF2 and HSE06. The motion is then no longer by separate hops, and the rate is only a scale.", "r²SCAN+rVV10": "1.8e11, 2.7e11, 4.3e11, 5.5e11", "rev-vdW-DF2": "3.2e11, 4.3e11, 6.0e11, 7.2e11", "PBEsol": "5.1e6, 6.3e7, 1.1e9, 5.4e9", "HSE06": "6.7e11, 7.8e11, 9.1e11, 1.0e12", "fastest_over_slowest": "1.3e5, 1.2e4, 8.3e2, 1.9e2"}}, "routes_in_r²SCAN+rVV10": {"barrier for hopping, in the easiest direction": "Routes of this height span the whole plane. On the corrected potential one of them has 2 moves, of 1.8 and 1.8 Å, and advances by (-2.7, -1.5) Å."}, "sites_and_saddles_in_r²SCAN+rVV10": {"lowest site": {"nearest_neighbours_A": "3 H at 1.85, 3 Si at 2.88", "height_over_the_clean_slab's_outermost_atom_A": 0.78, "most_displaced_atom_of_the_slab": "H, by 0.09 Å", "adatom's_Bader_charge_e": 0.08, "adatom's_Hirshfeld_moment_muB": 0.6, "cell's_moment_muB": 1.0, "highest_filled_and_lowest_empty_level_at_the_sampled_k_points_from_the_vacuum_eV": {"r²SCAN+rVV10": [-4.0, -3.73], "HSE06+D3(BJ)": [-3.83, -3.51]}, "atoms_around_the_adatom_A": "Cu 0.00 0.00 0.00; H 1.69 0.00 -0.74; H -0.85 1.47 -0.74; H -0.85 -1.47 -0.74; Si 1.77 0.00 -2.28; Si -0.88 1.53 -2.28; Si -0.88 -1.53 -2.28; C 0.89 1.54 -2.89; C 0.89 -1.54 -2.89; C -1.78 0.00 -2.89; H -3.54 0.00 -0.77; H 1.77 -3.07 -0.77; H 1.77 3.07 -0.77"}, "saddle of the hop": {"energy_over_the_lowest_site_eV": 0.052, "nearest_neighbours_A": "2 H at 1.75, 1 H at 2.56, 2 Si at 2.84", "height_over_the_clean_slab's_outermost_atom_A": 0.87, "most_displaced_atom_of_the_slab": "H, by 0.05 Å", "adatom's_Bader_charge_e": 0.06, "adatom's_Hirshfeld_moment_muB": 0.64, "cell's_moment_muB": 1.0, "highest_filled_and_lowest_empty_level_at_the_sampled_k_points_from_the_vacuum_eV": {"r²SCAN+rVV10": [-4.12, -3.79], "HSE06+D3(BJ)": [-3.97, -3.58]}, "adatom's_rough_share_of_the_motion_along_the_path": 0.97, "atoms_around_the_adatom_A": "Cu 0.00 0.00 0.00; H 1.22 -0.95 -0.83; H -1.43 0.58 -0.83; H 1.20 2.09 -0.86; Si 1.22 -0.95 -2.38; Si -1.44 0.59 -2.38; H -1.43 -2.48 -0.86; C 0.34 0.59 -2.99; Si 1.23 2.13 -2.36; Si -1.44 -2.49 -2.35; C 0.34 -2.49 -2.98; C -2.32 -0.95 -2.98; H 3.89 0.59 -0.87; H -1.43 3.66 -0.87"}, "other site 1": {"energy_over_the_lowest_site_eV": 0.023, "nearest_neighbours_A": "3 H at 1.83, 3 Si at 2.89", "height_over_the_clean_slab's_outermost_atom_A": 0.77, "most_displaced_atom_of_the_slab": "H, by 0.11 Å", "adatom's_Bader_charge_e": 0.09, "adatom's_Hirshfeld_moment_muB": 0.6, "cell's_moment_muB": 1.0, "highest_filled_and_lowest_empty_level_at_the_sampled_k_points_from_the_vacuum_eV": {"r²SCAN+rVV10": [-3.99, -3.8]}, "atoms_around_the_adatom_A": "Cu 0.00 0.00 0.00; H 0.84 1.45 -0.74; H -1.68 0.00 -0.74; H 0.84 -1.45 -0.74; Si 0.88 1.53 -2.28; Si -1.77 0.00 -2.28; Si 0.88 -1.53 -2.28; C 0.00 0.00 -2.91; H -1.77 3.07 -0.77; H 3.55 0.00 -0.77; H -1.77 -3.07 -0.77"}, "structure with a surface bond to H opened": {"found": "Apart from the search, by a relaxation that began with the atom inside such a bond. Here one Si–H bond has gone from 1.49 to 3.36 Å, with that H 1.50 Å from the adatom. Any other method relaxed this structure. The adatom then moved by 1.2 Å in PBEsol, so the methods' structures may differ.", "nearest_neighbours_A": "1 H at 1.50, 1 Si at 2.27", "height_over_the_clean_slab's_outermost_atom_A": 0.79, "most_displaced_atom_of_the_slab": "H, by 1.98 Å, with its neighbours 1 Cu at 1.50 Å", "adatom's_Hirshfeld_moment_muB": 0.41, "atoms_around_the_adatom_A": "Cu 0.00 0.00 0.00; H 1.14 -0.07 0.97; Si 0.22 -0.01 -2.26; H -2.39 1.51 -0.79; H -2.40 -1.54 -0.79; H 0.22 3.05 -0.79; H 0.22 -3.07 -0.79; C -0.66 1.53 -2.91; C -0.66 -1.56 -2.91; H 2.90 1.53 -0.78; H 2.91 -1.56 -0.78; C 2.00 -0.01 -2.88; Si -2.42 1.52 -2.28; Si -2.42 -1.55 -2.28; Si 0.23 3.06 -2.28; Si 0.23 -3.09 -2.28; Si 2.89 1.52 -2.27; Si 2.89 -1.55 -2.27"}}, "in_the_other_searches": {"PBEsol": {"lowest site": {"nearest_neighbours_A": "3 H at 1.67, 1 C at 2.24, 3 Si at 2.43", "size_of_the_adatom's_moment_muB": 0.0}, "saddle of the easiest hop": {"nearest_neighbours_A": "2 H at 1.65, 2 Si at 2.53", "size_of_the_adatom's_moment_muB": 0.3}}}, "clean_surface": {"band_edges_on_a_Γ_centred_3x3_mesh_from_the_vacuum_eV": {"r²SCAN+rVV10": [-6.13, -3.29], "HSE06+D3(BJ)": [-6.49, -3.07]}, "the_same_at_the_k_points_of_the_adatom's_runs,_which_can_miss_the_edges": {"r²SCAN+rVV10": [-6.13, -3.29], "HSE06+D3(BJ)": [-6.49, -3.07]}}, "free_atom": {"moment_muB": {"r²SCAN+rVV10": 1.0, "rev-vdW-DF2": 1.0, "PBEsol": 1.0, "HSE06+D3(BJ)": 1.0}}, "notes_on_the_results": {"doubts": ["The search's lowest site opens no bond of the surface's caps. A separate start, with the atom inside one of the surface's bonds to H, ended with one Si–H bond open, 0.08 eV lower in r²SCAN+rVV10. So any barriers are those of a metastable adatom (though in PBEsol the search's site stays the lower), and the barrier to that reaction wasn't calculated."]}, "run_times": ["r²SCAN+rVV10 relaxation of a clean slab (120 atoms): 69 s on 16 vCPUs (AMD EPYC).", "search for sites and paths on the learned potential PET-MAD-S v1.6.0 (121 atoms): 108 s on 16 vCPUs (Intel Xeon).", "r²SCAN+rVV10 single points that steer the search in the DFT code, 10 runs (121 atoms): 41 to 151 s each on 16 vCPUs (AMD EPYC, AMD EPYC 9755, Intel Xeon, Intel Xeon 6975P-C).", "search for sites and paths on the learned potential PET-MAD-S v1.6.0, corrected to the DFT points so far, 9 runs (121 atoms): 89 to 308 s each on 16 vCPUs (AMD EPYC, Intel Xeon).", "r²SCAN+rVV10 points that settle a minimum, and its search for lower states, in the DFT code, 6 runs (121 atoms): 155 to 893 s each on 16 vCPUs (AMD EPYC, AMD EPYC 9755, Intel Xeon, Intel Xeon Platinum 8488C).", "r²SCAN+rVV10 points that settle a saddle, and its search for lower states, in the DFT code (121 atoms): 550 s on 16 vCPUs (AMD EPYC).", "search for sites between the caps, on the learned potential PET-MAD-S v1.6.0 (121 atoms): 60 s on 16 vCPUs (AMD EPYC).", "search for sites between the caps, on the learned potential PET-OMat-S v1.0.0 (121 atoms): 49 s on 16 vCPUs (AMD EPYC).", "r²SCAN+rVV10 single point of a clean slab, with the search for lower states, in the DFT code (120 atoms): 82 s on 16 vCPUs (AMD EPYC).", "r²SCAN+rVV10 states of a free atom in the DFT code (1 atoms): 30 s on 8 vCPUs (AMD EPYC).", "r²SCAN+rVV10 single point of a clean slab, for its band edges, in the DFT code (120 atoms): 12 s on one H200.", "r²SCAN+rVV10 points that settle a minimum, and its search for lower states, in the DFT code, 2 runs (121 atoms): 46 to 60 s each on one H100.", "rev-vdW-DF2 relaxation of a clean slab, 2 runs (120 atoms): 32 to 186 s each on 16 vCPUs (Intel Xeon, Intel Xeon 6975P-C).", "rev-vdW-DF2 points that settle a minimum, and its search for lower states, in the DFT code, 2 runs (121 atoms): 59 to 83 s each on one H100.", "PBEsol relaxation of a clean slab, 2 runs (120 atoms): 14 to 62 s each on 16 vCPUs (AMD EPYC, Intel Xeon 6975P-C).", "PBEsol points that settle a minimum, and its search for lower states, in the DFT code (121 atoms): 123 s on one H100.", "r²SCAN+rVV10 single points for the adatom's vibrations in the DFT code, 2 runs (121 atoms): 153 to 189 s each on 16 vCPUs (AMD EPYC).", "rev-vdW-DF2 single point of a clean slab, with the search for lower states, in the DFT code (120 atoms): 129 s on 16 vCPUs (Intel Xeon).", "rev-vdW-DF2 states of a free atom in the DFT code (1 atoms): 20 s on 8 vCPUs (AMD EPYC).", "rev-vdW-DF2 points that settle a minimum, and its search for lower states, in the DFT code, 2 runs (121 atoms): 223 to 284 s each on 16 vCPUs (Intel Xeon).", "rev-vdW-DF2 points that settle a saddle, and its search for lower states, in the DFT code (121 atoms): 365 s on 16 vCPUs (AMD EPYC 9755).", "PBEsol single point of a clean slab, with the search for lower states, in the DFT code (120 atoms): 102 s on 16 vCPUs (Intel Xeon).", "PBEsol states of a free atom in the DFT code (1 atoms): 11 s on 8 vCPUs (AMD EPYC).", "PBEsol points that settle a minimum, and its search for lower states, in the DFT code, 2 runs (121 atoms): 476 to 825 s each on 16 vCPUs (AMD EPYC, Intel Xeon 6975P-C).", "PBEsol points that settle a saddle, and its search for lower states, in the DFT code (121 atoms): 852 s on 16 vCPUs (AMD EPYC 9755).", "PBEsol single points that steer the search in the DFT code, 3 runs (121 atoms): 31 to 84 s each on 16 vCPUs (AMD EPYC, Intel Xeon).", "HSE06+D3(BJ) single point of a clean slab, with the search for lower states, in the DFT code (120 atoms): 382 s on 32 vCPUs (AMD EPYC).", "HSE06+D3(BJ) states of a free atom in the DFT code (1 atoms): 29 s on 8 vCPUs (AMD EPYC).", "HSE06+D3(BJ) single point of a clean slab, for its band edges, in the DFT code (120 atoms): 96 s on 32 vCPUs (AMD EPYC 9755).", "HSE06+D3(BJ) single points, with the search for lower states, in the DFT code (121 atoms): 828 s on 32 vCPUs (AMD EPYC)."]}